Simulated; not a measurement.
{"formula": "Sc5Ni2Ge", "space_group": "I4/mcm", "property": "relaxed structure and formation energy", "method": {"name": "r²SCAN", "program": "dft", "known_error": "On alloys and other crystals with few anions or none in our tests, it missed measured formation enthalpies by 0.05 eV per atom and volumes by 1.5% on average. Its competing phases and elements may have used any of our builds. Put on one zero, their energies agreed within 0.13 meV per atom in nine of ten, but about one magnetic run in fifty ended in another state."}, "notes": ["A learned potential took the relaxation's first steps, and DFT finished it. No distortion of lower symmetry was looked for, except any that an order of spins or orbitals brings, so the crystal may be unstable against one.", "The hull is built from a list of measured and predicted phases of these elements, in the same method. Most of those were relaxed by a learned potential and then loosely by DFT, which in a few left the potential's cell as it was.", "In our tests the cohesive energies of 22 transition metals missed by 0.4 eV per atom on average, and a compound carries its elements' errors in proportion.", "The states at the Fermi level are averaged over about 0.1 eV.", "A label such as Sc1 counts that element's sites, in the structure's order.", "The formation energy is relative to hcp Sc (ferromagnetic in r²SCAN, unlike the real metal; the moments lower that metal by about 40 meV per Sc atom), ferromagnetic fcc Ni and diamond Ge.", "Our list of phases has no other structure of this formula, so none was compared."], "values": {"formation_energy_eV_per_atom": -0.518, "energy_above_hull_meV_per_atom": 34, "cohesive_energy_eV_per_atom": 4.68, "band_gap_eV": 0.0, "states_at_fermi_level_per_eV_per_atom": 0.96, "unenhanced_sommerfeld_coefficient_mJ_per_K2_per_mol_of_atoms": 2.26, "density_g_per_cm3": 4.6, "volume_Å3_per_atom": 18.71, "magnetic_order": "none", "dimensions_of_bonding": 3, "is_polar": false, "nearest_neighbours_Å": {"Ni–Ni": 2.55, "Sc–Ni": 2.67, "Sc–Ge": 2.94}, "neighbours": {"Sc1": "4 Ni at 2.76 Å, 2 Ge at 3.03 Å and 8 Sc at 3.16 Å", "Sc2": "3 Ni (2 at 2.67 and 1 at 2.72 Å), 2 Ge at 2.94 Å and 7 Sc at 3.16 to 3.46 Å", "Ni": "1 Ni at 2.55 Å and 8 Sc (4 at 2.67, 2 at 2.72 and 2 at 2.76 Å)", "Ge": "10 Sc (8 at 2.94 and 2 at 3.03 Å)"}, "lowest_mixture_of_other_formulas": [{"formula": "Sc2Ni", "space_group": "Pnma", "share_of_atoms": 0.5, "formation_energy_eV_per_atom": -0.337, "structure_is_by_analogy": true}, {"formula": "Sc5Ge3", "space_group": "P6_3/mcm", "share_of_atoms": 0.333, "formation_energy_eV_per_atom": -0.919, "structure_is_from": "the Materials Project"}, {"formula": "ScNi", "space_group": "Pm-3m", "share_of_atoms": 0.167, "formation_energy_eV_per_atom": -0.466, "structure_is_from": "the Materials Project"}], "energy_above_that_mixture_meV_per_atom": 34}, "structure": {"cell": {"a": 7.024, "c": 12.133}, "sites": [["Sc", "4c", 0, 0, 0], ["Sc", "16l", 0.16, 0.66, 0.1427], ["Ni", "8h", 0.3716, 0.8716, 0], ["Ge", "4a", 0, 0, 0.25]], "relaxed_in": "r²SCAN", "before_relaxation": {"source": "a calculated one from the Alexandria database", "space_group": "I4/mcm", "cell": {"a": 7.041, "c": 12.229}, "sites": [["Sc", "4c", 0, 0, 0], ["Sc", "16l", 0.1599, 0.6599, 0.1434], ["Ni", "8h", 0.3706, 0.8706, 0], ["Ge", "4a", 0, 0, 0.25]]}}, "notes_on_the_results": {"notes": ["The relaxed crystal is itself among the listed phases, one from Alexandria.", "No lower state came from starting with parallel or opposed spins."]}, "run_times": {"relaxation_and_ground_state": ["The learned potential PET-OMat, first guess at the structure, which DFT may not use (16 atoms): 9 s on 4 vCPUs (AMD EPYC).", "r²SCAN single point, 11 runs (16 atoms): from 9 s (5×5×5 k-mesh, light settings) to 43 s (5×5×5 k-mesh, spin-polarised, light settings) on 4 vCPUs, summing to 5.5 min.", "r²SCAN single point, 7 runs (spin-polarised, light settings): from 18 s to 39 s (both of those: 16 atoms, 5×5×5 k-mesh) on 16 vCPUs, summing to 2.8 min.", "r²SCAN relaxation (16 atoms, 128 k-points, 5 steps): 11 s on 16 vCPUs (AMD EPYC).", "r²SCAN single point with band energies (16 atoms, 144 k-points, bands at 90 k-points): 14 s on 16 vCPUs (AMD EPYC).", "Together these used 73 vCPU-minutes."]}}